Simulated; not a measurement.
{"formula": "Sc4FeCo", "space_group": "P4/mmm", "property": "relaxed structure and formation energy", "method": {"name": "r²SCAN", "program": "dft", "known_error": "On magnetic metals in our tests, it missed measured formation enthalpies by 0.08 eV per atom and volumes by 2% on average. Its competing phases and elements may have used any of our builds. Put on one zero, their energies agreed within 0.13 meV per atom in nine of ten, but about one magnetic run in fifty ended in another state."}, "notes": ["A learned potential took the relaxation's first steps, and DFT finished it. No distortion of lower symmetry was looked for, except any that an order of spins or orbitals brings, so the crystal may be unstable against one.", "The hull is built from a list of measured and predicted phases of these elements, in the same method. Most of those were relaxed by a learned potential and then loosely by DFT, which in a few left the potential's cell as it was.", "In our tests the cohesive energies of 22 transition metals missed by 0.4 eV per atom on average, and a compound carries its elements' errors in proportion.", "The states at the Fermi level are averaged over about 0.1 eV.", "A label such as Sc1 counts that element's sites, in the structure's order.", "The formation energy is relative to hcp Sc (ferromagnetic in r²SCAN, unlike the real metal; the moments lower that metal by about 40 meV per Sc atom), ferromagnetic bcc Fe and ferromagnetic fcc Co (lower in r²SCAN than its usual form).", "Our list of phases has no other structure of this formula, so none was compared.", "r²SCAN puts the magnetic metals Cr, Fe and Co too low in energy beside many of their compounds, so one that has been made can seem unstable, most of all where that element is among its competing phases. In our tests, the formation energies of CoSb, Co₂P, Zr₂Co, HfCo₂, FeGe, FeSi and Cr₃Si lay about 0.1 to 0.2 eV per atom above measured ones, but those of Pt's alloys with Cr or Fe (CrPt₃, FePt, FePt₃ and Fe₃Pt) lay about as far below.", "r²SCAN can give a metal moments that are too large, or that the real one lacks, and can choose the wrong order."], "values": {"formation_energy_eV_per_atom": -0.104, "energy_above_hull_meV_per_atom": 45, "cohesive_energy_eV_per_atom": 4.35, "band_gap_eV": 0.0, "states_at_fermi_level_per_eV_per_atom": 0.67, "unenhanced_sommerfeld_coefficient_mJ_per_K2_per_mol_of_atoms": 1.58, "density_g_per_cm3": 4.2, "volume_Å3_per_atom": 19.42, "magnetic_order": "ferromagnetic", "kind_of_order_is_decided_in_this_method": true, "net_moment_μB_per_formula_unit": 1.79, "dimensions_of_bonding": 3, "is_polar": false, "nearest_neighbours_Å": {"Sc–Co": 2.72, "Sc–Fe": 2.73}, "neighbours": {"Sc1": "4 Co at 2.72 Å and 9 Sc (1 at 3.02, 4 at 3.19 and 4 at 3.49 Å)", "Sc2": "4 Fe at 2.73 Å and 9 Sc (1 at 3.08, 4 at 3.19 and 4 at 3.49 Å)", "Fe": "8 Sc at 2.73 Å [cube]", "Co": "8 Sc at 2.72 Å [cube]"}, "shortest_distances_of_other_pairs_Å": {"Fe–Fe": 3.19, "Co–Co": 3.19}, "lowest_mixture_of_other_formulas": [{"formula": "Sc", "share_of_atoms": 0.444}, {"formula": "Sc2Fe3Co", "space_group": "R-3m", "share_of_atoms": 0.333, "formation_energy_eV_per_atom": -0.25, "structure_is_from": "Alexandria"}, {"formula": "ScCo", "space_group": "Pm-3m", "share_of_atoms": 0.222, "formation_energy_eV_per_atom": -0.295, "structure_is_from": "the Materials Project"}], "energy_above_that_mixture_meV_per_atom": 45}, "structure": {"cell": {"a": 3.194, "c": 11.423}, "sites": [["Sc", "2g", 0, 0, 0.3677], ["Sc", "2h", 0.5, 0.5, 0.1347], ["Fe", "1a", 0, 0, 0], ["Co", "1d", 0.5, 0.5, 0.5]], "relaxed_in": "r²SCAN", "before_relaxation": {"source": "a calculated one from the Alexandria database", "space_group": "P4/mmm", "cell": {"a": 3.128, "c": 11.599}, "sites": [["Sc", "2g", 0, 0, 0.3687], ["Sc", "2h", 0.5, 0.5, 0.1288], ["Fe", "1a", 0, 0, 0], ["Co", "1d", 0.5, 0.5, 0.5]]}}, "notes_on_the_results": {"notes": ["The relaxed crystal is itself among the listed phases, one from Alexandria."]}, "run_times": {"relaxation_and_ground_state": ["The learned potential PET-OMat, first guess at the structure, which DFT may not use (6 atoms): 10 s on 4 vCPUs (Intel Xeon).", "r²SCAN single point, 11 runs: from 6 s (6 atoms, 392 k-points, light settings) to 39 s (6 atoms, 1,024 k-points, spin-polarised) on 4 vCPUs (AMD EPYC), summing to 3.3 min.", "r²SCAN single point, 9 runs (spin-polarised): from 15 s (12 atoms, 196 k-points, light settings) to 63 s (24 atoms, 144 k-points, light settings) on 16 vCPUs (AMD EPYC), summing to 4.6 min.", "r²SCAN relaxation, 3 runs (spin-polarised): from 23 s (6 atoms, 324 k-points, 11 steps) to 64 s (24 atoms, 98 k-points, 6 steps) on 16 vCPUs (AMD EPYC), summing to 1.9 min.", "r²SCAN single point, 3 runs (6 atoms, spin-polarised, light settings): from 18 s (324 k-points) to 52 s (392 k-points) on 4 vCPUs (AMD EPYC), summing to 95 s.", "r²SCAN single point with band energies (6 atoms, 1,024 k-points, bands at 198 k-points, spin-polarised): 22 s on 16 vCPUs (AMD EPYC).", "Together these used 2.2 vCPU-hours."]}}